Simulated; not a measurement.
{"formula": "Tl2SmP2S7", "space_group": "C2/c", "property": "electric field gradients and quadrupole couplings", "method": {"name": "r²SCAN+rVV10", "program": "our DFT code", "known_error": "In our tests on 74 crystals, 83 quadrupole couplings of various elements lay typically 10% from the measured ones, and within 25% four times in five, though small ones can be far off."}, "notes": ["The gradients are for atoms at rest. Vzz is the tensor's principal value of largest size. A coupling is the size of eQVzz/h, for the isotope's tabulated quadrupole moment Q (Stone, IAEA, INDC(NDS)-0833, 2021). A site's number counts its element's sites in the structure's order.", "Spin–orbit coupling is left out, which can move the gradients at and beside Tl. In our tests it moved some heavy elements' by next to nothing, and Bi's in Bi₂Se₃ by over half.", "We haven't compared a gradient at Tl1 and Tl2 with measurement, so the known error doesn't cover it.", "Any hyperfine field from the 4f moments of Sm is left out.", "The remaining notes are on the crystal's structure and ground state.", "Sm is calculated as trivalent, with its 4f electrons held in the core, so their moment and levels are left out. Its PAW file is pslibrary's, regenerated with an added f projector that was set by agreement with VASP.", "Sm's empty 4f level may really lie below the conduction band, and narrow the gap.", "The gap in r²SCAN+rVV10 is usually too narrow, unless a real 4f level lies inside it.", "The ground state's values with spin–orbit coupling are our DFT code's without it, plus the changes that VASP finds in r²SCAN, since our DFT code can't add it with our PAW files that hold 4f electrons in the core."], "caution": "Some of these results are doubtful; see the notes after them.", "structure": {"cell": {"a": 22.759, "b": 6.687, "c": 18.501, "beta": 122}, "sites": [["Tl", "8f", 0.0105, 0.0292, 0.38], ["Tl", "8f", 0.1828, 0.499, 0.5256], ["Sm", "8f", 0.154, 0.4581, 0.735], ["P", "8f", 0.0487, 0.4741, 0.8126], ["P", "8f", 0.1655, -0.0023, 0.6349], ["S", "8f", 0.0171, 0.477, 0.895], ["S", "8f", 0.1005, 0.2238, 0.8158], ["S", "8f", 0.1017, 0.281, 0.3131], ["S", "8f", 0.099, 0.2326, 0.5806], ["S", "8f", 0.1056, 0.2527, 0.1009], ["S", "8f", 0.2207, 0.0501, 0.7644], ["S", "8f", 0.2323, 0.0151, 0.0937]], "relaxed_in": "r²SCAN+rVV10", "starting_structure": "a calculated one from the Materials Project"}, "values": {"sites": {"Tl1": {"Vzz_1e21_V_per_m2": 9.01, "asymmetry": 0.75}, "Tl2": {"Vzz_1e21_V_per_m2": -6.88, "asymmetry": 0.38}, "Sm": {"Vzz_1e21_V_per_m2": null}, "P1": {"Vzz_1e21_V_per_m2": -1.14, "asymmetry": 0.81}, "P2": {"Vzz_1e21_V_per_m2": 1.25, "asymmetry": 0.21}, "S1": {"Vzz_1e21_V_per_m2": 16.4, "asymmetry": 0.28, "Vzz_axis": "towards a neighbouring P", "isotope": "33S", "quadrupole_coupling_size_MHz": 27.6, "highest_NQR_line_MHz": 14.0}, "S2": {"Vzz_1e21_V_per_m2": 16.8, "asymmetry": 0.13, "Vzz_axis": "towards a neighbouring P", "isotope": "33S", "quadrupole_coupling_size_MHz": 28.1, "highest_NQR_line_MHz": 14.1}, "S3": {"Vzz_1e21_V_per_m2": 16.7, "asymmetry": 0.16, "Vzz_axis": "towards a neighbouring P", "isotope": "33S", "quadrupole_coupling_size_MHz": 28.1, "highest_NQR_line_MHz": 14.1}, "S4": {"Vzz_1e21_V_per_m2": 16.4, "asymmetry": 0.03, "Vzz_axis": "towards a neighbouring P", "isotope": "33S", "quadrupole_coupling_size_MHz": 27.6, "highest_NQR_line_MHz": 13.8}, "S5": {"Vzz_1e21_V_per_m2": 17.4, "asymmetry": 0.01, "Vzz_axis": "towards a neighbouring P", "isotope": "33S", "quadrupole_coupling_size_MHz": 29.2, "highest_NQR_line_MHz": 14.6}, "S6": {"Vzz_1e21_V_per_m2": 17.0, "asymmetry": 0.23, "Vzz_axis": "towards a neighbouring P", "isotope": "33S", "quadrupole_coupling_size_MHz": 28.5, "highest_NQR_line_MHz": 14.4}, "S7": {"Vzz_1e21_V_per_m2": 17.3, "asymmetry": 0.15, "Vzz_axis": "towards a neighbouring P", "isotope": "33S", "quadrupole_coupling_size_MHz": 29.1, "highest_NQR_line_MHz": 14.6}}}, "ground_state": {"method": "r²SCAN+rVV10", "program": "our DFT code", "energy_above_hull_meV_per_atom": 0, "magnetic_order_without_4f_moments": "none"}, "notes_on_the_results": {"notes": ["In 10²¹ V/m², Vzz comes out as −10.1 (asymmetry 0.20) at Sm. That isn't given as a value, since the 4f electrons are frozen as a round shell, which leaves out their own gradient.", "By Löwdin's projections, S5's p orbital along the axis of Vzz holds 1.19 electrons, and the two across it 1.69 each on average; S6's p orbital along the axis of Vzz holds 1.21 electrons, and the two across it 1.70 each on average; S7's p orbital along the axis of Vzz holds 1.19 electrons, and the two across it 1.69 each on average. These counts move charge from anions to cations, so they compare only between sites with like neighbours, and to about 0.03 electron. In our tests such counts followed large changes of a gradient, but not always those of about 10%.", "Where the asymmetry is near 1, Vzz's sign and axis say little.", "The remaining notes are on the crystal's structure and ground state.", "Learned potentials relaxed some other structures of this formula and put them higher, and DFT didn't calculate them, so one may still be lower."]}, "run_times": {"this_property": ["Our DFT code, r²SCAN+rVV10 single point with electric field gradients (48 atoms, 36 k-points): 43 s on 16 vCPUs (AMD EPYC).", "Our DFT code, r²SCAN+rVV10 single point (48 atoms, 36 k-points): 61 s on 16 vCPUs (AMD EPYC).", "Together these used 28 vCPU-minutes."]}}